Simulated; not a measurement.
{"formula": "Si3N4", "space_group": "Fd-3m", "property": "an insulator's quasiparticle gap, as photoemission measures it", "method": {"name": "G₀W₀, starting from the crystal as relaxed in r²SCAN", "program": "dft", "settings": {"start": "PBE"}, "as_run": ["G₀W₀ from PBE, by the DFT code, on the structure that r²SCAN relaxed in the DFT code, with the screening's full dependence on frequency and without spin–orbit coupling or phonons."], "by_quantity": ["band gap, least direct gap: G₀W₀ from PBE"], "in_general": "One step of many-body perturbation theory corrects a starting functional's band edges for screened exchange and correlation. Excitons, phonons and spin–orbit coupling, which usually lower absorption edges, are left out. Started from r²SCAN it averaged 0.1 eV above 24 simple solids' measured gaps, and started from HSE06 0.3, scattering by 0.2. From r²SCAN, shallow filled d levels left gaps too narrow, by 1.4 eV in CuCl and 0.5 in ZnO, probably partly because our basis is incomplete. The DFT code calculates the quasiparticle levels. Our own scripts extrapolate them in plane waves and k-points, interpolate the corrections onto the crystal's denser bands, and for heavy atoms may estimate spin–orbit coupling from its effect in r²SCAN.", "caveats": ["One step of GW depends on its start. From PBE it usually leaves gaps too narrow, most with shallow filled d levels, or where it more than doubles PBE's gap."]}, "notes": ["G₀W₀ from PBE, by the DFT code, on the structure that r²SCAN relaxed in the DFT code, with the screening's full dependence on frequency and without spin–orbit coupling or phonons."], "caution": "Some of these results are doubtful; see the notes after them.", "structure": {"origin_choice": 2, "cell": {"a": 7.73}, "sites": [["Si", "8a", 0.125, 0.125, 0.125], ["Si", "16d", 0.5, 0.5, 0.5], ["N", "32e", 0.2574, 0.2574, 0.2574]], "relaxed_in": "r²SCAN", "starting_structure": "a calculated one from the Open Quantum Materials Database"}, "values": {"band_gap_by_G₀W₀_from_PBE_in_eV": 5.21, "least_direct_gap_by_G₀W₀_from_PBE_in_eV": 5.26, "excess_of_the_least_direct_gap_over_the_band_gap_by_G₀W₀_from_PBE_in_eV": 0.05}, "notes_on_the_results": {"notes": ["Band gap by G₀W₀: 5.21 eV, indirect, from a point near k = (0.33, 0.33, 0) to Γ. The least direct gap is 5.26 eV, at Γ. Other k-points, in another valley or along a flat band, lie so near an edge in energy that whether the gap is direct is too close to tell. Taken at face value, the valence band is 0.05 eV lower at Γ than at a point near k = (0.33, 0.33, 0). Here k is in the reciprocal axes of the conventional cell.", "In PBE, G₀W₀'s two edge states lie 3.43 eV apart. With bare exact exchange in place of PBE's exchange and correlation they would lie 12.1 eV apart, so screening takes back 6.9 eV. The quasiparticles' weights Z are 0.81 at the top and 0.84 at the bottom.", "Convergence: 64 k-points, with the screening and the empty bands cut off at 100 eV, give an unconverged 4.64 eV. Extrapolating the mesh, from 27 and 64 points, changes that by +0.01 eV. Extrapolating the basis, by runs with harder PAW files and cutoffs of up to 400 eV on a coarser mesh, and by a remainder that is fitted to higher cutoffs in small cells, changes it by +0.56 eV. An edge lies between the mesh's points, where the correction is interpolated. The numerical error is about ±0.07 eV, mostly from the basis."], "on_the_method": {"caveats": ["An edge lies between the mesh's points, where the correction is interpolated. The numerical error is about ±0.07 eV, mostly from the basis."], "uncertainty_of_the_calculation": {"band gap": "0.07 eV"}}}, "run_times": {"this_calculation": ["G₀W₀@PBE quasiparticle energies with their ground state, 6 runs (14 atoms): from 5 s (4 k-points, 294 bands, 100 eV screening cutoff) to 12 min (4 k-points, 2,130 bands, 400 eV screening cutoff) on 4 vCPUs (AMD EPYC), summing to 16 min.", "r²SCAN single point with band energies (14 atoms, 5×5×5 k-mesh, bands at 6 k-points): 3 s on 4 vCPUs (AMD EPYC).", "Together these used 62 vCPU-minutes."]}}